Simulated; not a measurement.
{"formula": "YMnAl", "space_group": "Pnma", "property": "Bader charges", "method": {"name": "r²SCAN, with Bader's analysis of the density", "program": "our DFT code", "known_error": "In our tests on over 100 crystals, our DFT code's and VASP's mean charges of an element differed by 0.01 e in the median, and by about 0.3 e at most, in perchlorates, where our DFT code's match a calculation with all the electrons."}, "notes": ["A Bader charge is not an oxidation state: in a salt it's usually smaller, and in an alloy it also counts how the atoms share the space.", "Our own script averages the atoms' charges, and gives any maximum of the density on a bond between two like atoms of a non-metal or metalloid to those atoms.", "Electrons between the atoms, as in an electride, count as an atom's unless the density has a maximum there.", "The remaining notes are on the crystal's structure and ground state.", "r²SCAN can give a metal moments that are too large, or that the real one lacks, and can choose the wrong order.", "r²SCAN's large moments on Mn made several metals' volumes over 5% too large in our tests."], "caution": "The crystal's structure or ground state is in some doubt; see the notes after the results.", "values": {"mean_charges_e": {"Y": 1.53, "Mn": -0.68, "Al": -0.85}, "mean_basin_volumes_Å3": {"Y": 17.1, "Mn": 22.7, "Al": 24.3}}, "structure": {"cell": {"a": 7.133, "b": 4.545, "c": 7.903}, "sites": [["Y", "4c", -0.0004, 0.25, 0.2053], ["Mn", "4c", 0.3215, 0.25, 0.9235], ["Al", "4c", 0.2095, 0.25, 0.5926]], "relaxed_in": "r²SCAN", "starting_structure": "a calculated one from the Open Quantum Materials Database"}, "ground_state": {"method": "r²SCAN", "program": "our DFT code", "energy_above_hull_meV_per_atom": 48, "magnetic_order": "antiferromagnetic"}, "notes_on_the_results": {"notes": ["The remaining notes are on the crystal's structure and ground state.", "The crystal lies 48 meV per atom above another structure of this formula, one from the Materials Project in space group Imma.", "Against the structure on which the magnetic orders were first compared, the lowest one's relaxation shifts atoms by up to 0.13 Å."]}, "run_times": {"this_property": ["Our DFT code, r²SCAN single point with Bader charges (12 atoms, 360 k-points, spin-polarised): 79 s on 16 vCPUs (Intel Xeon)."]}}